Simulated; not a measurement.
{"material": "amorphous Zr₀.₈Mg₀.₂O₁.₅₄N₀.₁₇ on GaN", "family": "amorphous insulators on GaN and silicon carbide", "design": {"channel": "GaN", "host": "Zr", "guest": "Mg", "share": 0.2, "nitrogen": 0.1}, "what": "one cell of amorphous Zr₀.₈Mg₀.₂O₁.₅₄N₀.₁₇", "formula": "Mg8Zr31N6O61", "method": "Quenched from the melt with the learned potential PET-MAD, which also gave the vibrations, and relaxed with its cell in r²SCAN (our DFT code). The gap with vibrations is from one snapshot, so its difference from the gap at rest is noisy. A gap is at Γ. It passes over one filled level for every 20 anions, and up to as many empty ones that are spread over fewer than ten atoms. The optical permittivity is from r²SCAN in VASP.", "check_against_measurements": {"summary": "Barriers for holes were compared with 18 photoemission values from three groups, mostly of simple oxides on GaN. A change of insulator within one group's values was 0.63 eV off, against 1.03 eV for predicting no change, but among the metal oxides alone it was hardly better than predicting no change. Barriers for electrons failed the same check (1.6 eV off, no better than no change), and oxynitrides, the interface's own dipole and the other properties are unchecked.", "properties": {"barrier for holes": {"bar": "missed, with an error in a change of 0.63 eV, where 0.5 was allowed and predicting no change gives 1.03", "least_change_taken_as_resolved": "0.65 eV"}}, "failed": {"barrier for electrons": "an error in a change of 1.63 eV, against a bar of 0.50 and 1.60 for predicting no change"}}, "known_limit": "Against 12 measured cases on GaN and SiC, ten of this method's conduction edges were within about 0.8 eV, as often high as low. MgO's was about 3 eV too low, and that of an oxide of Al and Ti 1.5 eV too high. So a change in the barrier for electrons between insulators was no better than predicting none.", "caveats": ["By our own rule, a cell is partly crystallised if its cations' strongest Bragg peak is over half a perfect crystal's. Glassy ones have 0.15 to 0.4 of it, and some lie between.", "The hybrid's gaps of these glasses can miss those of real films by about 2 eV either way. Silica's is 9.9 eV against a measured 8.9 (Afanas'ev and Stesmans, 2000), and MgO's barriers on GaN are 2.3 eV for holes and 0.1 for electrons, against a measured 1.2 and 2.8 (Supardan and colleagues, 2019)."], "quench_ps": 14.7, "partly_crystallised": false, "density_g_cm3": 4.793, "optical_permittivity_zz": 4.456, "gap_ev": {"r2scan": 3.49, "hse06": 4.366, "dielectric_dependent_pbe0": 4.909, "dielectric_dependent_pbe0_with_vibrations": 4.647}, "cations": {"Mg": {"anions_around": 4.75, "median_bond_angstrom": 2.015}, "Zr": {"anions_around": 6.097, "median_bond_angstrom": 2.12}}, "largest_force_left_ev_angstrom": 0.044, "structure_from_learned_potential": {"lattice_angstrom": [[11.257, 0.0, 0.0], [0.0, 11.257, 0.0], [0.0, 0.0, 11.257]], "sites_fractional": [["O", 0.8403, 0.4372, 0.5896], ["Mg", 0.1862, 0.6142, 0.7541], ["Zr", 0.1475, 0.796, 0.473], ["Zr", 0.9404, 0.3165, 0.4904], ["Zr", 0.0849, 0.1874, 0.0651], ["Zr", 0.8231, 0.8206, 0.7951], ["O", 0.5176, 0.7917, 0.5598], ["O", 0.549, 0.5154, 0.8076], ["O", 0.6603, 0.1136, 0.5485], ["O", 0.4548, 0.8982, 0.9867], ["O", 0.1184, 0.2608, 0.476], ["O", 0.7291, 0.6614, 0.8327], ["Zr", 0.6646, 0.5306, 0.9437], ["Zr", 0.1955, 0.8436, 0.1638], ["O", 0.1416, 0.5201, 0.1741], ["Zr", 0.2083, 0.4418, 0.0349], ["Mg", 0.6652, 0.9189, 0.2756], ["Zr", 0.6087, 0.6879, 0.4253], ["Mg", 0.4513, 0.0017, 0.1375], ["Zr", 0.9623, 0.3649, 0.8191], ["O", 0.5884, 0.2363, 0.2024], ["O", 0.4237, 0.1378, 0.0313], ["O", 0.6223, 0.3185, 0.676], ["O", 0.6744, 0.5238, 0.3742], ["N", 0.0665, 0.3373, 0.9682], ["Zr", 0.6205, 0.9482, 0.9477], ["Zr", 0.7913, 0.45, 0.24], ["N", 0.7845, 0.0704, 0.2834], ["O", 0.2683, 0.5685, 0.9141], ["Zr", 0.3552, 0.8562, 0.6474], ["O", 0.4444, 0.6137, 0.3519], ["O", 0.5354, 0.298, 0.4668], ["Zr", 0.6787, 0.2603, 0.8362], ["O", 0.9618, 0.9281, 0.8542], ["O", 0.654, 0.5139, 0.129], ["Zr", 0.0051, 0.6077, 0.301], ["N", 0.1946, 0.825, 0.9791], ["Zr", 0.145, 0.9213, 0.835], ["Zr", 0.3446, 0.1468, 0.8698], ["O", 0.7758, 0.8634, 0.9736], ["O", 0.9247, 0.7377, 0.6822], ["O", 0.8965, 0.5638, 0.1661], ["N", 0.4149, 0.7311, 0.7719], ["Zr", 0.9222, 0.094, 0.6695], ["Zr", 0.6692, 0.42, 0.5245], ["O", 0.5327, 0.6587, 0.9962], ["O", 0.627, 0.9889, 0.1212], ["O", 0.69, 0.1147, 0.9468], ["O", 0.6399, 0.8718, 0.7646], ["Zr", 0.6345, 0.9401, 0.5861], ["O", 0.3109, 0.9853, 0.7787], ["O", 0.2951, 0.4957, 0.6709], ["O", 0.3227, 0.2102, 0.6769], ["O", 0.2937, 0.704, 0.532], ["O", 0.8155, 0.3112, 0.1384], ["O", 0.1784, 0.0934, 0.9439], ["O", 0.9905, 0.9033, 0.4407], ["Zr", 0.2129, 0.2887, 0.3273], ["O", 0.0661, 0.1752, 0.2596], ["Zr", 0.9585, 0.0378, 0.3165], ["Zr", 0.6375, 0.17, 0.3681], ["O", 0.3447, 0.3286, 0.9219], ["O", 0.7676, 0.3106, 0.4048], ["O", 0.6044, 0.7545, 0.2547], ["Zr", 0.5121, 0.6248, 0.1716], ["O", 0.9228, 0.1031, 0.0598], ["O", 0.3936, 0.4662, 0.1386], ["O", 0.4653, 0.0114, 0.5992], ["O", 0.8407, 0.1932, 0.7927], ["O", 0.9226, 0.1319, 0.4919], ["O", 0.0902, 0.0519, 0.689], ["Mg", 0.3644, 0.0082, 0.3825], ["Zr", 0.577, 0.6723, 0.716], ["Zr", 0.497, 0.192, 0.6176], ["Zr", 0.8681, 0.7817, 0.5057], ["O", 0.7915, 0.4118, 0.8701], ["O", 0.2411, 0.2807, 0.1422], ["O", 0.1769, 0.7949, 0.7081], ["O", 0.5896, 0.3497, 0.9698], ["N", 0.1548, 0.7289, 0.3049], ["O", 0.2638, 0.4526, 0.3861], ["O", 0.9989, 0.2753, 0.6645], ["O", 0.8184, 0.9406, 0.643], ["O", 0.5343, 0.5495, 0.5664], ["Zr", 0.3631, 0.742, 0.9502], ["Mg", 0.3823, 0.4668, 0.817], ["Mg", 0.9294, 0.9311, 0.0297], ["Zr", 0.7548, 0.1499, 0.1156], ["O", 0.3462, 0.7084, 0.1389], ["O", 0.0354, 0.5148, 0.7644], ["O", 0.0223, 0.6564, 0.4983], ["O", 0.7067, 0.8636, 0.4393], ["N", 0.2441, 0.9544, 0.5082], ["O", 0.3066, 0.965, 0.2226], ["Zr", 0.3566, 0.5413, 0.5146], ["Mg", 0.2787, 0.589, 0.2606], ["O", 0.3175, 0.1756, 0.4099], ["O", 0.7226, 0.6802, 0.5786], ["Mg", 0.9381, 0.5743, 0.6369], ["O", 0.5201, 0.1536, 0.7977], ["Zr", 0.4628, 0.3067, 0.0848], ["Zr", 0.2056, 0.1259, 0.5689], ["O", 0.8516, 0.6946, 0.3541], ["O", 0.9651, 0.4385, 0.3578], ["O", 0.0262, 0.925, 0.1812], ["O", 0.5322, 0.0252, 0.342]]}, "structure_after_r2scan": {"lattice_angstrom": [[11.235, 0.013, -0.171], [0.013, 11.239, -0.06], [-0.171, -0.06, 11.204]], "sites_fractional": [["O", 0.8381, 0.4248, 0.6009], ["Mg", 0.1756, 0.6103, 0.7494], ["Zr", 0.1449, 0.799, 0.4756], ["Zr", 0.944, 0.3219, 0.4911], ["Zr", 0.0894, 0.1876, 0.0642], ["Zr", 0.825, 0.8214, 0.7993], ["O", 0.5211, 0.7883, 0.5649], ["O", 0.5471, 0.5182, 0.8101], ["O", 0.6564, 0.1157, 0.5498], ["O", 0.4547, 0.897, 0.9943], ["O", 0.1227, 0.2799, 0.47], ["O", 0.7335, 0.6592, 0.8341], ["Zr", 0.667, 0.5267, 0.9452], ["Zr", 0.2004, 0.8424, 0.167], ["O", 0.1354, 0.525, 0.1657], ["Zr", 0.2079, 0.4438, 0.0321], ["Mg", 0.6738, 0.9123, 0.2742], ["Zr", 0.6101, 0.6868, 0.4276], ["Mg", 0.4556, 0.006, 0.1468], ["Zr", 0.9592, 0.3638, 0.812], ["O", 0.5969, 0.2376, 0.2009], ["O", 0.4308, 0.1406, 0.0328], ["O", 0.6019, 0.3217, 0.6728], ["O", 0.6761, 0.5222, 0.3766], ["N", 0.067, 0.3352, 0.9628], ["Zr", 0.6182, 0.945, 0.9495], ["Zr", 0.7876, 0.4431, 0.2419], ["N", 0.79, 0.068, 0.2846], ["O", 0.267, 0.5689, 0.9091], ["Zr", 0.3554, 0.856, 0.651], ["O", 0.4447, 0.6165, 0.3534], ["O", 0.5366, 0.2966, 0.4561], ["Zr", 0.6736, 0.2557, 0.8275], ["O", 0.9644, 0.927, 0.8621], ["O", 0.6423, 0.4974, 0.1297], ["Zr", 0.9959, 0.6154, 0.2981], ["N", 0.1956, 0.8232, 0.9813], ["Zr", 0.1456, 0.9206, 0.8366], ["Zr", 0.3471, 0.146, 0.8691], ["O", 0.7766, 0.8616, 0.9768], ["O", 0.9323, 0.7452, 0.6889], ["O", 0.8816, 0.5627, 0.1647], ["N", 0.4219, 0.7364, 0.7755], ["Zr", 0.9213, 0.0925, 0.6641], ["Zr", 0.6658, 0.4144, 0.5245], ["O", 0.5356, 0.6593, 0.0006], ["O", 0.6325, 0.9899, 0.1216], ["O", 0.6931, 0.111, 0.9405], ["O", 0.6421, 0.8724, 0.7652], ["Zr", 0.6314, 0.9425, 0.5888], ["O", 0.3141, 0.9819, 0.7833], ["O", 0.2927, 0.4988, 0.6653], ["O", 0.313, 0.2081, 0.681], ["O", 0.2962, 0.7101, 0.5305], ["O", 0.8224, 0.3071, 0.1385], ["O", 0.1815, 0.0927, 0.9442], ["O", 0.9881, 0.9083, 0.4431], ["Zr", 0.2254, 0.2858, 0.329], ["O", 0.0785, 0.1733, 0.2605], ["Zr", 0.9666, 0.038, 0.3133], ["Zr", 0.6425, 0.1651, 0.3656], ["O", 0.3469, 0.3295, 0.9217], ["O", 0.7708, 0.3068, 0.4066], ["O", 0.6051, 0.7509, 0.2566], ["Zr", 0.5114, 0.6206, 0.1732], ["O", 0.9274, 0.0995, 0.0667], ["O", 0.3895, 0.4666, 0.1374], ["O", 0.4592, 0.0092, 0.5861], ["O", 0.8376, 0.1979, 0.7781], ["O", 0.9406, 0.1343, 0.4884], ["O", 0.0866, 0.0449, 0.6933], ["Mg", 0.3659, 0.0076, 0.3939], ["Zr", 0.5789, 0.6723, 0.7183], ["Zr", 0.4805, 0.1928, 0.6035], ["Zr", 0.8697, 0.7887, 0.5066], ["O", 0.7888, 0.4085, 0.8679], ["O", 0.2423, 0.283, 0.1421], ["O", 0.1807, 0.7921, 0.7095], ["O", 0.5913, 0.3456, 0.9617], ["N", 0.1533, 0.7284, 0.3071], ["O", 0.27, 0.4533, 0.3805], ["O", 0.015, 0.2666, 0.6638], ["O", 0.818, 0.9403, 0.643], ["O", 0.5366, 0.5493, 0.5671], ["Zr", 0.3633, 0.7415, 0.9517], ["Mg", 0.38, 0.4651, 0.8138], ["Mg", 0.9316, 0.9275, 0.0343], ["Zr", 0.7583, 0.147, 0.1132], ["O", 0.3459, 0.7076, 0.1411], ["O", 0.0256, 0.515, 0.7584], ["O", 0.0132, 0.661, 0.4975], ["O", 0.701, 0.8628, 0.4449], ["N", 0.2321, 0.9613, 0.5093], ["O", 0.3081, 0.9681, 0.2278], ["Zr", 0.3579, 0.5467, 0.513], ["Mg", 0.275, 0.5889, 0.2581], ["O", 0.3264, 0.1784, 0.4336], ["O", 0.7365, 0.6693, 0.5776], ["Mg", 0.9096, 0.5813, 0.6426], ["O", 0.5162, 0.1479, 0.7872], ["Zr", 0.4703, 0.3122, 0.0819], ["Zr", 0.1862, 0.1346, 0.5716], ["O", 0.8524, 0.7176, 0.3428], ["O", 0.9533, 0.4492, 0.3621], ["O", 0.0302, 0.9193, 0.1834], ["O", 0.5316, 0.025, 0.3341]]}, "run_times": ["r²SCAN and HSE06 on the channel's crystal in our DFT code (4 atoms): 11 s on 16 vCPUs (Intel Xeon).", "melt, quench and vibrations of the glass with PET-MAD, 6 runs (106 atoms): 839 to 1,718 s each on 4 vCPUs (AMD EPYC, Intel Xeon).", "r²SCAN relaxation of the glass in our DFT code, 6 runs (106 atoms): 170 to 974 s each on 16 vCPUs (AMD EPYC, Intel Xeon).", "levels of the glass in our DFT code, once with HSE06 and twice with dielectric-dependent PBE0, 6 runs (106 atoms): 231 to 317 s each on 16 vCPUs (AMD EPYC).", "melt and quench of the insulator on the channel with PET-MAD, 10 runs (285 atoms): 745 to 1,762 s each on 16 vCPUs (AMD EPYC, Intel Xeon).", "r²SCAN relaxation of the stack in our DFT code, 10 runs (375 atoms): 302 to 993 s each on 16 vCPUs (AMD EPYC, Intel Xeon)."]}